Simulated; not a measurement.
{"formula": "ScTiTaO6", "space_group": "P4_2nm", "property": "Bader charges", "method": {"name": "r²SCAN, with Bader's analysis of the density", "program": "our DFT code", "known_error": "In our tests on over 100 crystals, our DFT code's and VASP's mean charges of an element differed by 0.01 e in the median, and by about 0.3 e at most, in perchlorates, where our DFT code's match a calculation with all the electrons."}, "notes": ["A Bader charge is not an oxidation state: in a salt it's usually smaller, and in an alloy it also counts how the atoms share the space.", "Our own script averages the atoms' charges, and gives any maximum of the density on a bond between two like atoms of a non-metal or metalloid to those atoms.", "The values leave out spin–orbit coupling.", "The remaining notes are on the crystal's structure and ground state.", "The gap in r²SCAN is typically 20 to 30% too narrow, by our tests."], "structure": {"cell": {"a": 4.706, "c": 9.213}, "sites": [["Sc", "2a", 0, 0, 0], ["Ti", "2a", 0, 0, 0.3316], ["Ta", "2a", 0, 0, 0.666], ["O", "4c", 0.1869, 0.1869, 0.4964], ["O", "4c", 0.1999, 0.1999, 0.175], ["O", "4c", 0.2024, 0.2024, 0.8216]], "relaxed_in": "r²SCAN", "starting_structure": "a calculated one from the Alexandria database"}, "values": {"mean_charges_e": {"Sc": 2.14, "Ti": 2.39, "Ta": 3.05, "O": -1.26}, "mean_basin_volumes_Å3": {"Sc": 8.3, "Ti": 6.9, "Ta": 9.0, "O": 13.0}}, "ground_state": {"method": "r²SCAN", "program": "our DFT code", "energy_above_hull_meV_per_atom": 28, "magnetic_order": "none"}, "run_times": {"this_property": ["Our DFT code, r²SCAN single point with Bader charges (18 atoms, 192 k-points): 28 s on 4 vCPUs (AMD EPYC)."]}}